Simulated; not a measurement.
{"formula": "Zr2ZnAs", "space_group": "Amm2", "property": "relaxed structure and formation energy", "method": {"name": "r²SCAN", "program": "dft", "known_error": "On compounds other than oxides and halides in our tests, it missed measured formation enthalpies by 0.06 eV per atom and volumes by 1.6% on average. Its competing phases and elements may have used any of our builds. Put on one zero, their energies agreed within 0.13 meV per atom in nine of ten, but about one magnetic run in fifty ended in another state."}, "notes": ["A learned potential took the relaxation's first steps, and DFT finished it. No distortion of lower symmetry was looked for, except any that an order of spins or orbitals brings, so the crystal may be unstable against one.", "The hull is built from a list of measured and predicted phases of these elements, in the same method. Most of those were relaxed by a learned potential and then loosely by DFT, which in a few left the potential's cell as it was.", "In our tests the cohesive energies of 22 transition metals missed by 0.4 eV per atom on average, and a compound carries its elements' errors in proportion.", "The states at the Fermi level are averaged over about 0.1 eV.", "A label such as Zr1 counts that element's sites, in the structure's order."], "caution": "Some of these results are doubtful; see the notes after them.", "structure": {"cell": {"a": 3.84, "b": 3.796, "c": 10.207}, "sites": [["Zr", "2a", 0, 0, 0], ["Zr", "2b", 0.5, 0, 0.2942], ["Zn", "2a", 0, 0, 0.7333], ["As", "2b", 0.5, 0, 0.57]], "relaxed_in": "r²SCAN", "before_relaxation": {"source": "a calculated one from the Alexandria database", "space_group": "Amm2", "cell": {"a": 3.873, "b": 3.801, "c": 10.269}, "sites": [["Zr", "2a", 0, 0, 0], ["Zr", "2b", 0.5, 0, 0.2942], ["Zn", "2a", 0, 0, 0.7336], ["As", "2b", 0.5, 0, 0.5694]]}}, "values": {"formation_energy_eV_per_atom": -0.836, "energy_above_hull_meV_per_atom": 56, "cohesive_energy_eV_per_atom": 4.77, "band_gap_eV": 0.0, "states_at_fermi_level_per_eV_per_atom": 0.55, "unenhanced_sommerfeld_coefficient_mJ_per_K2_per_mol_of_atoms": 1.29, "density_g_per_cm3": 7.2, "volume_Å3_per_atom": 18.6, "magnetic_order": "none", "dimensions_of_bonding": 3, "is_polar": true, "nearest_neighbours_Å": {"Zn–As": 2.54, "Zr–Zn": 2.72}, "neighbours": {"Zr1": "3 Zn (1 at 2.72 and 2 at 3.05 Å), 4 As at 2.79 Å and 10 Zr at 3.42 to 3.84 Å", "Zr2": "4 Zn at 2.77 Å, 3 As (1 at 2.82 and 2 at 2.97 Å) and 6 Zr (4 at 3.42 and 2 at 3.56 Å)", "Zn": "2 As at 2.54 Å and 7 Zr (1 at 2.72, 4 at 2.77 and 2 at 3.05 Å)", "As": "2 Zn at 2.54 Å and 7 Zr (4 at 2.79, 1 at 2.82 and 2 at 2.97 Å)"}, "shortest_distances_of_other_pairs_Å": {"Zn–Zn": 3.8}, "lowest_mixture_of_other_formulas": [{"formula": "Zr3As2", "space_group": "Pnma", "share_of_atoms": 0.625, "formation_energy_eV_per_atom": -1.201, "structure_is_from": "the Materials Project"}, {"formula": "ZrZn2", "space_group": "Fd-3m", "share_of_atoms": 0.375, "formation_energy_eV_per_atom": -0.374, "structure_is_from": "the Materials Project"}], "energy_above_that_mixture_meV_per_atom": 56}, "notes_on_the_results": {"notes": ["Through its 4 As, Zr1 shares edges with 6 Zr, and corners with 12 Zr (Zr–As–Zr 75 to 150°). Through its 3 As, Zr2 shares edges with 2 Zr, and corners with 14 Zr (Zr–As–Zr 75 to 140°). That count leaves out Zn.", "The formation energy is relative to ω-Zr (lower in r²SCAN than its usual form), hcp Zn and black As (not its usual form).", "Another structure of this formula, one from Alexandria in space group P2_1/m, lies 16 meV per atom below the crystal. That structure has a formation energy of −0.851 eV per atom and 18.6 Å³ per atom, and is listed with 8 atoms in its primitive cell. On its own mesh of k-points, that structure's gap is zero in r²SCAN.", "No lower state came from starting with parallel spins."]}, "run_times": {"relaxation_and_ground_state": ["The learned potential PET-MAD, first guess at the structure, which DFT may not use (4 atoms): 12 s on 4 vCPUs (Intel Xeon).", "r²SCAN single point, 4 runs (4 atoms): from 6 s (120 k-points, spin-polarised) to 12 s (480 k-points, spin-polarised, light settings) on 4 vCPUs, summing to 36 s.", "r²SCAN relaxation (4 atoms, 480 k-points, 5 steps): 15 s on 4 vCPUs (Intel Xeon).", "r²SCAN relaxation (4 atoms, 2,880 k-points, 6 steps): 21 s on 16 vCPUs (AMD EPYC).", "r²SCAN single point with band energies (4 atoms, 576 k-points, bands at 491 k-points): 28 s on 4 vCPUs (Intel Xeon).", "Together these used 12 vCPU-minutes."]}}